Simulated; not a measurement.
{"formula": "GeO2", "space_group": "P4_2/mnm", "property": "a dopant's or impurity's charge states, levels and formation energy", "of": {"defect": "Mo on Ge's site"}, "series": ["Guests on Ge's site in GeO2 (P4_2/mnm)", "Mo on Ge's site in different crystals"], "results": {"r²SCAN": {"method": {"name": "r²SCAN supercell at one k-point, searched from several starting structures in PBEsol, corrected for its size, and set against HSE06's band edges, with the energies of the states that are stable or nearly so from a larger supercell of 234 atoms", "program": "VASP 6.6.1 for the supercells and the alignment of the band edges, and our DFT code for the host's permittivities, gap in HSE06 and competing phases, with our own scripts for the search, the relaxations and the size correction", "known_error": "As it's run here, against 33 measured levels of 4d and 5d metals on a site (21 in Si or Ge), this method was 0.18 eV off on average, or 14% of the gap (35% at worst), and mostly too high, where guessing mid-gap is 26% off. Any that it didn't find in the gap (5) count as at its edge. That passed our mark. The tests of the method as it's run here weren't blind: the calculation, and our rules for which values count, were refined after results on those cases had been seen, though nothing was fitted to them. Formation energies were checked only for 8 interstitial 3d metals in Si, and were 0.43 eV (16%) from measured ones on average, and mostly too low.", "formation_energies": "They are VASP's, all lowered by 0.08 eV, which is our DFT code's difference from it on single points at a charge of +1, each with its own elements. That is because VASP's PAW files here are lighter."}, "values": {"host_band_gap_in_HSE06_eV": 3.76, "stable_charges": [2, 1, 0], "transition_levels": [{"charges": "+2/+1", "above_valence_band_eV": 1.02, "below_conduction_band_eV": 2.73}, {"charges": "+1/0", "above_valence_band_eV": 2.76, "below_conduction_band_eV": 1.0}], "formation_energy_with_fermi_level_at_valence_band_top_eV": {"+2": -2.74, "+1": -1.72, "0": 1.04, "-1": 5.07}, "formation_energy_with_fermi_level_in_mid_gap_eV": 0.16, "growth_for_these_energies": {"favours_the_defect": "most", "chemical_potentials_from_elements_at_0_K_eV": {"Mo": -0.89, "Ge": 0.0}, "in_equilibrium_with": ["solid MoO₂ from the Materials Project"]}, "unpaired_electrons": {"+2": 0, "+1": 1, "0": 2}, "capture_of_a_carrier": {"charge_before": 2, "captures": "electron", "zero_phonon_line_eV": 2.73, "relaxation_energy_eV": 0.74, "mean_phonon_energy_meV": 84, "huang_rhys_factor": 8.8, "classical_barrier_to_nonradiative_capture_eV": 1.34, "emission_peak_if_radiative_eV": 1.99, "emission_width_at_300_K_eV": 0.61}}, "bader_charges": {"method": "Bader's partition of r²SCAN's density in our DFT code, on VASP's structures and spins, in units of e. They are usually much smaller than formal charges.", "by_the_cell's_charge": {"+2": {"guest": 2.95, "atom_that_it_replaces": 2.61, "nearest_neighbours": [{"element": "O", "count": 6, "mean_charge": -1.17, "in_the_perfect_crystal": -1.3}]}, "+1": {"guest": 2.68, "atom_that_it_replaces": 2.61, "nearest_neighbours": [{"element": "O", "count": 6, "mean_charge": -1.22, "in_the_perfect_crystal": -1.3}]}, "0": {"guest": 2.38, "atom_that_it_replaces": 2.61, "nearest_neighbours": [{"element": "O", "count": 6, "mean_charge": -1.26, "in_the_perfect_crystal": -1.3}]}}}, "second_code": {"method": "Our DFT code repeated the stable states in r²SCAN as single points on VASP's structures and spins, with its own PAW files and its own energies of the elements. It then searched each for a lower electronic state, with the spin free and the atoms held. The structures, the band edges, any change in a larger supercell and any hydrogen-like estimate are taken from the first calculation, so those aren't checked.", "levels_above_valence_band": {"(+2/+1)": {"VASP_eV": 1.02, "dft_eV": 1.03, "difference_as_percent_of_the_gap": 0.1}, "(+1/0)": {"VASP_eV": 2.76, "dft_eV": 2.71, "difference_as_percent_of_the_gap": -1.3}}, "formation_energy_from_the_elements_in_mid_gap": {"VASP_eV": -0.64, "dft_eV": -0.72, "difference_as_percent": -12.6}, "search_by_charge": {"+2": "It found no state more than 0.05 eV lower.", "+1": "It found no state more than 0.05 eV lower.", "0": "It found no state more than 0.05 eV lower."}}, "g0w0": {"method": "Our DFT code ran G₀W₀ from r²SCAN, without spin–orbit coupling, on the host's own cell, with a k-mesh of 5×3×3, and on the defect's closed shells, with the supercell's 96 sites and one k-point. A closed shell's quasiparticle gives the level with the atoms held, and our own code corrects that for the cell's size, taking its charge as a point. VASP's energy of the relaxation that follows is added where an electron leaves, and subtracted where one arrives. A level that takes several electrons at once is the mean of its steps. These levels weren't converged in the cell's size or checked against measurements, and a d or f level can depend strongly on the functional from which G₀W₀ starts.", "host's_gap_eV": 4.47, "levels": {"(+2/+1)": {"r²SCAN's_level_as_percent_of_HSE06's_gap": 27, "G₀W₀'s_level_above_its_valence_band_eV": 1.05, "as_percent_of_its_gap": 24, "steps": [{"from_charge": 2, "to_charge": 1, "G₀W₀'s_level_with_the_atoms_held_eV": 1.79, "r²SCAN's_relaxation_energy_eV": 0.74}]}}}}, "HSE06": {"method": {"name": "HSE06 supercell at one k-point, with the atoms relaxed from where r²SCAN left them after a search in PBEsol, and corrected for its size, with r²SCAN's changes of energy in a larger supercell of 234 atoms", "program": "Our DFT code, after the semilocal runs in VASP 6.6.1, with our own scripts for the search, the relaxations and the size correction", "known_error": "As it's run here, against 33 measured levels of 4d and 5d metals on a site (21 in Si or Ge), this method was 0.12 eV off on average, or 10% of the gap (32% at worst), and mostly too high, where guessing mid-gap is 26% off. Any that it didn't find in the gap (6) count as at its edge. That passed our mark. The tests of the method as it's run here weren't blind: the calculation, and our rules for which values count, were refined after results on those cases had been seen, though nothing was fitted to them."}, "values": {"host_band_gap_eV": 3.78, "stable_charges": [2, 1, 0, -1], "transition_levels": [{"charges": "+2/+1", "above_valence_band_eV": 0.74, "below_conduction_band_eV": 3.04}, {"charges": "+1/0", "above_valence_band_eV": 2.45, "below_conduction_band_eV": 1.32}, {"charges": "0/-1", "above_valence_band_eV": 3.7, "below_conduction_band_eV": 0.07}], "capture_of_a_carrier": {"charge_before": 0, "captures": "hole", "zero_phonon_line_eV": 2.45, "relaxation_energy_eV": 0.82, "mean_phonon_energy_meV": 94, "huang_rhys_factor": 8.7, "classical_barrier_to_nonradiative_capture_eV": 0.81, "emission_peak_if_radiative_eV": 1.63, "emission_width_at_300_K_eV": 0.67}}}, "DD-RSH-CAM": {"method": {"name": "DD-RSH-CAM supercell at one k-point, with the atoms relaxed from where r²SCAN left them after a search in PBEsol, and corrected for its size, with r²SCAN's changes of energy in a larger supercell of 234 atoms", "program": "Our DFT code, after the semilocal runs in VASP 6.6.1, with our own scripts for the search, the relaxations and the size correction", "known_error": "As it's run here, against 31 measured levels of 4d and 5d metals on a site (21 in Si or Ge), this method was 0.17 eV off on average, or 13% of the gap (32% at worst), and mostly too high, where guessing mid-gap is 25% off. Any that it didn't find in the gap (6) count as at its edge. That passed our mark. It gave no value for 2 more. The tests of the method as it's run here weren't blind: the calculation, and our rules for which values count, were refined after results on those cases had been seen, though nothing was fitted to them."}, "values": {"host_band_gap_eV": 5.19, "stable_charges": [2, 1, 0, -1], "transition_levels": [{"charges": "+2/+1", "above_valence_band_eV": 1.42, "below_conduction_band_eV": 3.77}, {"charges": "+1/0", "above_valence_band_eV": 3.08, "below_conduction_band_eV": 2.11}, {"charges": "0/-1", "above_valence_band_eV": 4.4, "below_conduction_band_eV": 0.79}], "capture_of_a_carrier": {"charge_before": 0, "captures": "hole", "zero_phonon_line_eV": 3.08, "relaxation_energy_eV": 0.91, "mean_phonon_energy_meV": 96, "huang_rhys_factor": 9.5, "classical_barrier_to_nonradiative_capture_eV": 1.29, "emission_peak_if_radiative_eV": 2.17, "emission_width_at_300_K_eV": 0.71}}}}, "agreement": "The functionals r²SCAN, HSE06 and DD-RSH-CAM agree that this defect can turn positive (a donor level), but not on whether it can also turn negative (an acceptor level): in r²SCAN it is stable at a charge of +2, +1 and 0; in HSE06 and DD-RSH-CAM at +2, +1, 0 and −1. A level counts here however deep it is, and needn't dope the crystal. Of the levels that can be compared, (+1/0) differs most: r²SCAN, HSE06 and DD-RSH-CAM put it 73%, 65% and 59% of the way up their gaps, and differ by 14% of the gap. These results aren't independent: the hybrids start from r²SCAN's structures and spins, or from each other's, and try no other charge, and r²SCAN takes HSE06's band edges.", "formation_energy_from_the_elements_in_mid_gap": {"about": "The guest comes from its element at 0 K, and any atom that it replaces returns to its own, so no compound limits their chemical potentials. The Fermi level is in the middle of HSE06's gap, and each method has its own lowest charge there. The elements have r²SCAN's structures and magnetic orders in each method, but for weak moments and moves worth under 0.05 eV, and any change that r²SCAN found in a larger supercell is added in each. Unless it's noted otherwise, the r²SCAN and rev-vdW-DF2 values are VASP's, shifted by our DFT code's difference from it on single points in r²SCAN. The HSE06 value comes from the same code and supercells as its levels, with no dispersion forces. The rev-vdW-DF2 value comes from single points in VASP on r²SCAN's structures and spins, at each charge within 0.5 eV of the lowest in r²SCAN. HSE06's and rev-vdW-DF2's formation energies haven't been checked against measurements. HSE06's value rests on elemental Mo, and a hybrid is poorly suited to a metal with partly filled d bands.", "r²SCAN": {"program": "VASP, shifted towards our DFT code", "charge": 1, "energy_eV": -0.72}, "HSE06": {"program": "our DFT code", "charge": 1, "energy_eV": -0.53, "by_charge_with_fermi_level_at_valence_band_top_eV": {"+2": -3.16, "+1": -2.42, "0": 0.04, "−1": 3.74}}, "rev-vdW-DF2": {"program": "VASP, shifted towards our DFT code", "charge": 1, "energy_eV": -0.68}, "agreement": {"on_the_sign": "they agree", "spread_eV": 0.19, "spread_as_percent_of_the_mean_size": 30}}, "explaining_quantities": {"about": "These are for the first supercell, and the charges that came out stable, except those whose energy is only an estimate. Each functional relaxes from the last one's structure, and stops once it's predicted to gain under 8 meV more (16 in r²SCAN, after its first step), so distances may be a few hundredths of an Å off its own minimum, or still the last one's. One k-point can split bonds that should be equal, by as much as 6% for a soft centre in a narrow gap, and so a splitting of that size doesn't show a real distortion. A guest's move off its site may be false too. Orbitals are Kohn–Sham ones at the supercell's one k-point, which misses the band edges, and count from that functional's own valence-band top with no correction for the cell's charge, so they aren't transition levels. The nearest atoms needn't all be bonded.", "host_band_edges_on_r²SCAN's_structure_with_the_mean_potentials_aligned": {"r²SCAN": {"valence_band_top_eV": 0.0, "conduction_band_bottom_eV": 2.48}, "HSE06": {"valence_band_top_eV": -0.94, "conduction_band_bottom_eV": 2.82}}, "host_static_permittivity_in_r²SCAN_principal_values": [10.5, 14.3, 14.3], "r²SCAN": {"moments_and_shares": "within VASP's atomic spheres", "nearest_atoms_of_the_replaced_atom_Å": {"O": [1.88, 1.88, 1.88, 1.88, 1.9, 1.9]}, "by_charge": {"+2": {"nearest_atoms_Å": {"O": [1.89, 1.89, 1.89, 1.9, 1.92, 1.93]}, "guest_off_its_site_Å": 0.0, "largest_move_of_a_host_atom_Å": 0.08, "the_cell's_moment_μB": 0, "highest_filled_orbital": {"eV": -0.27, "percent_on_the_guest": 0}, "lowest_empty_orbital": {"eV": 0.64, "percent_on_the_guest": 73}}, "+1": {"nearest_atoms_Å": {"O": [1.93, 1.93, 1.95, 1.95, 1.95, 1.95]}, "guest_off_its_site_Å": 0.0, "largest_move_of_a_host_atom_Å": 0.08, "the_cell's_moment_μB": 1, "moment_on_the_guest_μB": 0.9, "highest_filled_orbital": {"eV": 0.36, "percent_on_the_guest": 76}, "lowest_empty_orbital": {"eV": 1.89, "percent_on_the_guest": 70}}, "0": {"nearest_atoms_Å": {"O": [1.97, 1.97, 2.0, 2.0, 2.0, 2.0]}, "guest_off_its_site_Å": 0.0, "largest_move_of_a_host_atom_Å": 0.13, "the_cell's_moment_μB": 2, "moment_on_the_guest_μB": 1.68, "highest_filled_orbital": {"eV": 1.96, "percent_on_the_guest": 71}, "lowest_empty_orbital": {"eV": 2.73, "percent_on_the_guest": 77}}}}, "HSE06": {"moments_and_shares": "Hirshfeld's and Voronoi's, in our DFT code", "nearest_atoms_of_the_replaced_atom_Å": {"O": [1.88, 1.88, 1.88, 1.88, 1.91, 1.91]}, "by_charge": {"+2": {"nearest_atoms_Å": {"O": [1.87, 1.87, 1.87, 1.88, 1.92, 1.92]}, "guest_off_its_site_Å": 0.0, "largest_move_of_a_host_atom_Å": 0.09, "the_cell's_moment_μB": 0, "highest_filled_orbital": {"eV": -0.27, "percent_on_the_guest": 0}, "lowest_empty_orbital": {"eV": 1.97, "percent_on_the_guest": 59}}, "+1": {"nearest_atoms_Å": {"O": [1.92, 1.92, 1.93, 1.93, 1.93, 1.93]}, "guest_off_its_site_Å": 0.0, "largest_move_of_a_host_atom_Å": 0.07, "the_cell's_moment_μB": 1, "moment_on_the_guest_μB": 0.82, "highest_filled_orbital": {"eV": 0.37, "percent_on_the_guest": 60}, "lowest_empty_orbital": {"eV": 3.28, "percent_on_the_guest": 57}}, "0": {"nearest_atoms_Å": {"O": [1.96, 1.96, 1.98, 1.99, 1.99, 1.99]}, "guest_off_its_site_Å": 0.0, "largest_move_of_a_host_atom_Å": 0.12, "the_cell's_moment_μB": 2, "moment_on_the_guest_μB": 1.57, "highest_filled_orbital": {"eV": 1.98, "percent_on_the_guest": 57}, "lowest_empty_orbital": {"eV": 4.19, "percent_on_the_guest": 66}}, "-1": {"nearest_atoms_Å": {"O": [2.03, 2.03, 2.04, 2.04, 2.04, 2.04]}, "guest_off_its_site_Å": 0.0, "largest_move_of_a_host_atom_Å": 0.17, "the_cell's_moment_μB": 3, "moment_on_the_guest_μB": 2.38, "highest_filled_orbital": {"eV": 3.01, "percent_on_the_guest": 67}, "lowest_empty_orbital": {"eV": 4.96, "percent_on_the_guest": 0}}}}, "DD-RSH-CAM": {"moments_and_shares": "Hirshfeld's and Voronoi's, in our DFT code", "nearest_atoms_of_the_replaced_atom_Å": {"O": [1.87, 1.87, 1.87, 1.87, 1.92, 1.92]}, "by_charge": {"+2": {"nearest_atoms_Å": {"O": [1.86, 1.87, 1.87, 1.87, 1.92, 1.92]}, "guest_off_its_site_Å": 0.0, "largest_move_of_a_host_atom_Å": 0.1, "the_cell's_moment_μB": 0, "highest_filled_orbital": {"eV": -0.27, "percent_on_the_guest": 0}, "lowest_empty_orbital": {"eV": 3.43, "percent_on_the_guest": 59}}, "+1": {"nearest_atoms_Å": {"O": [1.92, 1.92, 1.93, 1.93, 1.93, 1.93]}, "guest_off_its_site_Å": 0.0, "largest_move_of_a_host_atom_Å": 0.07, "the_cell's_moment_μB": 1, "moment_on_the_guest_μB": 0.85, "highest_filled_orbital": {"eV": 0.29, "percent_on_the_guest": 58}, "lowest_empty_orbital": {"eV": 4.68, "percent_on_the_guest": 59}}, "0": {"nearest_atoms_Å": {"O": [1.97, 1.97, 1.99, 1.99, 1.99, 1.99]}, "guest_off_its_site_Å": 0.0, "largest_move_of_a_host_atom_Å": 0.12, "the_cell's_moment_μB": 2, "moment_on_the_guest_μB": 1.6, "highest_filled_orbital": {"eV": 1.85, "percent_on_the_guest": 56}, "lowest_empty_orbital": {"eV": 5.65, "percent_on_the_guest": 67}}, "-1": {"nearest_atoms_Å": {"O": [2.04, 2.04, 2.04, 2.04, 2.04, 2.04]}, "guest_off_its_site_Å": 0.0, "largest_move_of_a_host_atom_Å": 0.18, "the_cell's_moment_μB": 3, "moment_on_the_guest_μB": 2.44, "highest_filled_orbital": {"eV": 2.99, "percent_on_the_guest": 67}, "lowest_empty_orbital": {"eV": 6.5, "percent_on_the_guest": 0}}}}}, "structure": {"host": {"relaxed_in": "r²SCAN", "relaxed_by": "our DFT code", "cell": {"a": 4.412, "c": 2.87}, "sites": [["Ge", "2a", 0, 0, 0], ["O", "4f", 0.3061, 0.3061, 0]], "starting_structure": "a measured one from the Crystallography Open Database"}, "defect_in_r²SCAN": {"supercell_vectors_Å": [[0.0, 8.823, -5.74], [8.823, 0.0, -5.74], [-8.823, 0.0, -5.74]], "the_16_nearest_atoms_from_the_guest_by_charge_Å": {"+2": [["O", 0.87, -0.87, 1.44], ["O", 0.87, -0.87, -1.44], ["O", -0.87, 0.87, 1.43], ["O", -0.87, 0.87, -1.44], ["O", 1.36, 1.36, 0.0], ["O", -1.37, -1.36, 0.0], ["Ge", 0.0, 0.0, 2.95], ["Ge", 0.0, 0.0, -2.95], ["O", 3.06, -1.35, 0.0], ["O", 1.35, -3.06, 0.0], ["O", -1.35, 3.06, 0.0], ["O", -3.06, 1.35, 0.0], ["O", 1.33, 1.33, 2.85], ["O", -1.34, -1.33, 2.85], ["O", 1.33, 1.33, -2.86], ["O", -1.34, -1.33, -2.86]], "+1": [["O", 1.37, 1.37, 0.0], ["O", -1.37, -1.37, 0.0], ["O", -0.87, 0.87, 1.51], ["O", 0.87, -0.88, 1.51], ["O", 0.87, -0.87, -1.51], ["O", -0.87, 0.87, -1.51], ["Ge", 0.0, 0.0, 2.94], ["Ge", 0.0, 0.0, -2.94], ["O", 3.05, -1.34, 0.0], ["O", -3.05, 1.34, 0.0], ["O", -1.34, 3.05, 0.0], ["O", 1.34, -3.05, 0.0], ["O", 1.35, 1.35, 2.87], ["O", 1.35, 1.35, -2.87], ["O", -1.35, -1.35, 2.87], ["O", -1.35, -1.35, -2.87]], "0": [["O", 1.39, 1.39, 0.0], ["O", -1.39, -1.39, 0.0], ["O", 0.89, -0.9, -1.55], ["O", -0.89, 0.9, 1.55], ["O", 0.9, -0.9, 1.55], ["O", -0.9, 0.9, -1.55], ["Ge", 0.0, 0.0, -2.92], ["Ge", 0.0, 0.0, 2.92], ["O", 3.05, -1.34, 0.0], ["O", 1.35, -3.05, 0.0], ["O", -3.05, 1.35, 0.0], ["O", -1.35, 3.05, 0.0], ["O", 1.35, 1.35, -2.88], ["O", -1.35, -1.35, -2.88], ["Ge", -2.22, 2.22, -1.45], ["Ge", 2.22, -2.22, -1.45]]}}}, "notes": {"on all the methods": ["Charges from +2 to −2 were calculated, in a supercell of 96 atoms whose images lie 10.5 Å apart. There, at one mean-value k-point, away from Γ, VASP relaxed 45 defect structures with PBEsol, and then, with r²SCAN, the best at each charge that the defect held. A relaxation stops, often at its first step in the second functional, once it is predicted to gain under 4 meV more in the first or 8 meV in the second (16 after its first step), and that gain is counted. One that runs out of steps may have up to 50 meV left. The size correction (after Kumagai and Oba) uses a static permittivity of 10.5 to 14.3 by axis. Of the structures in PBEsol, 24 began from random distortions, at charges of +2, +1, 0 and −1, and two of these came to no usable end. Where PBEsol left other forms near the best there, the lowest few were relaxed in r²SCAN too. That stage found no clearly lower state that is counted. Since the first supercell's size can decide between close structures, one more of them, at a charge of +2, was relaxed in r²SCAN in a larger one too. No clearly lower state came of that.", "Only the nearest neighbours are listed, so longer bonds may be left out.", "Every value leaves out spin–orbit coupling, which in r²SCAN hardly changes the host's gap.", "The host was relaxed with its symmetry kept. On a coarser k-mesh that both codes took, VASP's gap with the supercell's PAW files differs from our DFT code's in HSE06 by −0.042 eV (−1.1%), and in DD-RSH-CAM by −0.134 eV (−2.6%). The conduction-band bottom is set by our DFT code's gap, so depths below it from VASP's cells would change by as much against VASP's own.", "DD-RSH-CAM's share of exact exchange comes from the electronic permittivity in r²SCAN, and wasn't made self-consistent. Fitted to the screening in the random-phase approximation on r²SCAN's bands, its inverse range is 1.53 Å⁻¹.", "The search can still miss a lower structure. In 91 settled defects of a random sample, twelve further random starting structures at each charge that they held lowered the least energy at some Fermi level by over 0.1 eV in 11, in r²SCAN's first supercell. The median of those falls was 0.4 eV (17% of the gap), and the largest 1.9 eV. Counting unstable charges too, 27 of 424 states fell by over 0.1 eV. This record's values include no such further random structures.", "To scale any error here, 0.1 eV is 2.7% of this crystal's gap in HSE06. The tests and other runs of ours that the methods' notes cite mostly used earlier builds of the programs."], "on r²SCAN": ["Aligned by the mean electrostatic potential, HSE06's valence-band top lies 0.94 eV below r²SCAN's, and its conduction-band bottom 0.34 eV above r²SCAN's, whose gap is 2.48 eV with the supercell's settings. Unless it is said below, a deep level stays put while those edges move, so its depth changes by that edge's shift.", "With r²SCAN, VASP also relaxed the states that are stable or nearly so in a larger supercell, of 234 atoms whose images lie 13.5 Å apart, and corrected them likewise. That changed their energies by −0.06 eV at +2, −0.06 eV at +1 and −0.06 eV at 0. One more state was run in that cell, but at a charge of −1, not every run there finished and came to rest, so its energy is less sure. The results include those changes, while the structures and the relaxation that follows a capture are the first cell's. Any other charge takes the change of the nearest one that was repeated. Counting from the valence-band top, the first cell alone gave (+2/+1) at 1.02 eV; (+1/0) at 2.76 eV.", "No negative state was found to be stable in the gap (though the crossing (0/−1) lies only 0.27 eV inside the conduction band).", "At a charge of +2, it has 6 O at 1.89 to 1.93 Å, where Ge had 6 O at 1.88 to 1.91 Å. At a charge of +1, with one unpaired electron and 84% of the atoms' spin on one Mo, it has 6 O at 1.94 Å, where Ge had 6 O at 1.88 to 1.91 Å. At a charge of 0, with two unpaired electrons and 87% of the atoms' spin on one Mo, it has 6 O at 1.97 to 2.00 Å, where Ge had 6 O at 1.88 to 1.91 Å.", "At a charge of +2 the defect can capture an electron from the conduction-band bottom, which frees 2.73 eV. The atoms then move, by 1.0 amu^½ Å in mass-weighted distance, and give 0.74 eV to phonons, so the emission peaks at 1.99 eV. Of that relaxation, 0.33 eV is the correction for the cell's size, mostly for the ions' polarisation beyond it. The motion and its forces are only those within the cell. By the forces that set off that motion, the phonons' mean energy is 84 meV, and so the Huang–Rhys factor is 8.8. That makes the band 0.59 eV wide at half its height in the cold, and 0.61 eV at 300 K. The two states' parabolas cross 1.3 eV up, which is the classical barrier to capture without light. Any error in HSE06's gap passes into these energies. Stiff modes rule the phonons' mean energy, so the Huang–Rhys factor is a lower bound. This isn't the light of a transition within Mo's own d or f shells, which wasn't calculated. In our tests of an earlier version of this method in GaN, emission peaks were 0.15 to 0.9 eV too low, or 4 to 26% of its gap.", "Where Mo has a partly filled d or f shell, its levels are less sure, since r²SCAN misplaces such a shell.", "O₂ is taken as no richer than at 1000 K and 1 bar, and all else is at 0 K. With the Fermi level less than 1.72 eV above the valence-band top its energy is below zero, so it would form until it had pushed the Fermi level back.", "HSE06 often makes so wide a gap too narrow, by a few tenths of an eV or, in the widest, by over 2 eV, so levels may lie further from one edge or both than is given, and one just inside the true gap may be missed. The edges' error also passes into the formation energies of charged states, and of those with a shallow or localised carrier.", "The chemical potentials rest on energies at 0 K in r²SCAN, by our DFT code, of the elements, the host and any competing phases, each relaxed within its symmetry and searched for lower magnetic states in small cells. Those phases were picked from lists of known and predicted crystals by earlier calculations and learned potentials' estimates, so one may have been missed. Unmeasured cells that seem to be only the host with a little of the guest weren't counted.", "The formation energy depends only on the difference between the two chemical potentials, and other pairs may give the same."], "on HSE06": ["Our DFT code then relaxed the perfect cell and four of the defect's structures in HSE06, on the same lattice. The perfect cell's atoms moved by up to 0.01 Å, which gained 0.04 eV, and the defect's structures were given the same moves beforehand. The valence-band top and the gap of 3.78 eV are HSE06's by our DFT code for the crystal's own cell, whose atoms were relaxed likewise, but on a k-mesh and with its symmetry kept. That widened the gap by 0.02 eV.", "At each structure's end our DFT code searched for a lower electronic state, with the net spin free. The atoms were held in that search, so it can miss a state that is lower only once they have moved. For the states that count it found none more than 0.03 eV lower.", "With r²SCAN, VASP also relaxed the states that are stable or nearly so in a larger supercell, of 234 atoms whose images lie 13.5 Å apart, and corrected them likewise. That changed their energies by −0.06 eV at +2, −0.06 eV at +1 and −0.06 eV at 0. One more state was run in that cell, but at a charge of −1, not every run there finished and came to rest, so its energy is less sure. HSE06 wasn't run in that cell, and its energies at those charges are given the same changes. Any other charge takes the change of the nearest one that was repeated.", "As the Fermi level rises through the gap, the defect's charge goes from +2 to +1, then 0, then −1. (+2/+1) lies 0.74 eV above the valence-band top and 3.04 eV below the conduction-band bottom. (+1/0) lies 2.45 eV above the valence-band top and 1.32 eV below the conduction-band bottom. (0/−1) lies 3.70 eV above the valence-band top and 0.07 eV below the conduction-band bottom.", "Counting from the valence-band top, the study from r²SCAN's energies, in HSE06's gap of 3.76 eV on r²SCAN's structure, has (+2/+1) at 1.02 eV; (+1/0) at 2.76 eV.", "At a charge of +2, it has 6 O at 1.87 to 1.92 Å, where Ge had 6 O at 1.87 to 1.92 Å. At a charge of +1, with one unpaired electron and 81% of the atoms' spin on one Mo, it has 6 O at 1.93 Å, where Ge had 6 O at 1.87 to 1.92 Å. At a charge of 0, with two unpaired electrons and 79% of the atoms' spin on one Mo, it has 6 O at 1.98 Å, where Ge had 6 O at 1.87 to 1.92 Å. At a charge of −1, with three unpaired electrons and 79% of the atoms' spin on one Mo, it has 6 O at 2.04 Å, where Ge had 6 O at 1.87 to 1.92 Å.", "The defect's own relaxation in HSE06 gained 0.03 eV at +2, 0.02 eV at +1, 0.02 eV at 0 and 0.01 eV at −1.", "At a charge of 0 the defect can capture a hole from the valence-band top, which frees 2.45 eV. The atoms then move, by 0.8 amu^½ Å in mass-weighted distance, and give 0.82 eV to phonons, so the emission peaks at 1.63 eV. Of that relaxation, 0.36 eV is the correction for the cell's size, mostly for the ions' polarisation beyond it. The motion and its forces are only those within the cell. By the forces that set off that motion, the phonons' mean energy is 94 meV, and so the Huang–Rhys factor is 8.7. That makes the band 0.66 eV wide at half its height in the cold, and 0.67 eV at 300 K. The two states' parabolas cross 0.81 eV up, which is the classical barrier to capture without light. Any error in HSE06's gap passes into these energies. Stiff modes rule the phonons' mean energy, so the Huang–Rhys factor is a lower bound. This isn't the light of a transition within Mo's own d or f shells, which wasn't calculated. This hybrid's light, as it's calculated here, wasn't checked against measurement.", "Where Mo has a partly filled d or f shell, its levels are less sure, since its starting structures and spins come from semilocal functionals, and a hybrid too can misplace such a shell.", "The level (0/−1) lies so near the conduction-band bottom that the charge −1 may not be stable. HSE06 often makes so wide a gap too narrow, by a few tenths of an eV or, in the widest, by over 2 eV, so levels may lie further from one edge or both than is given, and one just inside the true gap may be missed."], "on DD-RSH-CAM": ["Our DFT code then relaxed the perfect cell and four of the defect's structures in DD-RSH-CAM, on the same lattice. The perfect cell's atoms moved by up to 0.01 Å, which gained 0.12 eV, and the defect's structures were given the same moves beforehand. The valence-band top and the gap of 5.19 eV are DD-RSH-CAM's by our DFT code for the crystal's own cell, whose atoms were relaxed likewise, but on a k-mesh and with its symmetry kept. That widened the gap by 0.04 eV. DD-RSH-CAM's share of exact exchange falls from 100% at short range to 25% at long range, which is the inverse of the crystal's electronic permittivity, and is half way between at 0.3 Å.", "At each structure's end our DFT code searched for a lower electronic state, with the net spin free. The atoms were held in that search, so it can miss a state that is lower only once they have moved. For the states that count it found none more than 0.03 eV lower.", "With r²SCAN, VASP also relaxed the states that are stable or nearly so in a larger supercell, of 234 atoms whose images lie 13.5 Å apart, and corrected them likewise. That changed their energies by −0.06 eV at +2, −0.06 eV at +1 and −0.06 eV at 0. One more state was run in that cell, but at a charge of −1, not every run there finished and came to rest, so its energy is less sure. DD-RSH-CAM wasn't run in that cell, and its energies at those charges are given the same changes. Any other charge takes the change of the nearest one that was repeated.", "As the Fermi level rises through the gap, the defect's charge goes from +2 to +1, then 0, then −1. (+2/+1) lies 1.42 eV above the valence-band top and 3.77 eV below the conduction-band bottom. (+1/0) lies 3.08 eV above the valence-band top and 2.11 eV below the conduction-band bottom. (0/−1) lies 4.40 eV above the valence-band top and 0.79 eV below the conduction-band bottom.", "Counting from the valence-band top, the study from r²SCAN's energies, in HSE06's gap of 3.8 eV, has (+2/+1) at 1.02 eV; (+1/0) at 2.76 eV. That puts (+2/+1) 2.73 eV and (+1/0) 1.00 eV below HSE06's conduction-band bottom.", "At a charge of +2, it has 6 O at 1.86 to 1.92 Å, where Ge had 6 O at 1.87 to 1.92 Å. At a charge of +1, with one unpaired electron and 83% of the atoms' spin on one Mo, it has 6 O at 1.93 Å, where Ge had 6 O at 1.87 to 1.92 Å. At a charge of 0, with two unpaired electrons and 80% of the atoms' spin on one Mo, it has 6 O at 1.98 Å, where Ge had 6 O at 1.87 to 1.92 Å. At a charge of −1, with three unpaired electrons and 81% of the atoms' spin on one Mo, it has 6 O at 2.04 Å, where Ge had 6 O at 1.87 to 1.92 Å.", "The defect's own relaxation in DD-RSH-CAM gained 0.06 eV at +2, 0.03 eV at +1, 0.02 eV at 0 and 0.03 eV at −1.", "At a charge of 0 the defect can capture a hole from the valence-band top, which frees 3.08 eV. The atoms then move, by 0.8 amu^½ Å in mass-weighted distance, and give 0.91 eV to phonons, so the emission peaks at 2.17 eV. Of that relaxation, 0.37 eV is the correction for the cell's size, mostly for the ions' polarisation beyond it. The motion and its forces are only those within the cell. By the forces that set off that motion, the phonons' mean energy is 96 meV, and so the Huang–Rhys factor is 9.5. That makes the band 0.69 eV wide at half its height in the cold, and 0.71 eV at 300 K. The two states' parabolas cross 1.3 eV up, which is the classical barrier to capture without light. Any error in DD-RSH-CAM's gap passes into these energies. Stiff modes rule the phonons' mean energy, so the Huang–Rhys factor is a lower bound. This isn't the light of a transition within Mo's own d or f shells, which wasn't calculated. This hybrid's light, as it's calculated here, wasn't checked against measurement.", "Where Mo has a partly filled d or f shell, its levels are less sure, since its starting structures and spins come from semilocal functionals, and a hybrid too can misplace such a shell.", "In our tests on oxides of Zn, Cd or main-group metals, DD-RSH-CAM's gap was usually wider than the measured one, in nine of them by 0.7 eV on average. So this gap may be too wide, and levels may lie nearer one edge or both than is given."]}, "run_times": ["HSE06 single point, with a search for lower states, in our DFT code, 2 runs (96 atoms): 311 to 778 s each on 8 vCPUs (AMD EPYC).", "HSE06 relaxation, with a search for lower states, in our DFT code, 5 runs (96 atoms): 208 to 2,869 s each on 8 vCPUs (AMD EPYC, Intel Xeon).", "HSE06 band edges of the host in our DFT code (6 atoms): 5 s on 16 vCPUs (AMD EPYC).", "HSE06 relaxation of the host's own cell in our DFT code (6 atoms): 18 s on 8 vCPUs (AMD EPYC).", "HSE06 band edges of the host in our DFT code (6 atoms): 11 s on 8 vCPUs (AMD EPYC).", "DD-RSH-CAM single point, with a search for lower states, in our DFT code, 2 runs (96 atoms): 430 to 1,360 s each on 8 vCPUs (AMD EPYC).", "DD-RSH-CAM relaxation, with a search for lower states, in our DFT code, 5 runs (96 atoms): 293 to 5,530 s each on 8 vCPUs (AMD EPYC, Intel Xeon).", "DD-RSH-CAM band edges of the host in our DFT code (6 atoms): 8 s on 16 vCPUs (AMD EPYC).", "DD-RSH-CAM relaxation of the host's own cell in our DFT code (6 atoms): 23 s on 8 vCPUs (AMD EPYC).", "DD-RSH-CAM band edges of the host in our DFT code (6 atoms): 26 s on 8 vCPUs (AMD EPYC).", "HSE06 single point of a reference in our DFT code, 2 runs (1 to 2 atoms): 20 to 21 s each on 8 vCPUs (AMD EPYC).", "r²SCAN single point, with a search for lower states, in our DFT code, 4 runs (96 atoms): 49 to 262 s each on 8 vCPUs (AMD EPYC, Intel Xeon).", "r²SCAN single point of a reference in our DFT code, 2 runs (1 to 2 atoms): 4 s each on 8 vCPUs (AMD EPYC).", "G₀W₀ of the host in our DFT code (6 atoms): 15 s on 16 vCPUs (Intel Xeon).", "G₀W₀ of a doped supercell in our DFT code (96 atoms): 62 s on 16 vCPUs (Intel Xeon)."]}